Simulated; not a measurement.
{"formula": "CaGaSi", "space_group": "P-6m2", "property": "plasma frequency and Fermi velocity", "method": {"name": "r²SCAN", "program": "The DFT code and BoltzTraP2 26.3.1", "known_error": "In our tests on 28 metals, its plasma frequencies missed the measured ones by 13% in the median and were mostly too high, most of all in the magnets Fe and FeSn, at 1.7 and 2.6 times the measured."}, "notes": ["BoltzTraP2 interpolated the bands from 240 irreducible k-points. The sums over the Fermi surface are at 300 K, without spin–orbit coupling. The plasma frequency is Drude's, unscreened. All electrons are taken to have one mean free path λ, which isn't calculated. Correlations that make electrons heavier are left out."], "structure": {"cell": {"a": 4.112, "c": 4.384}, "sites": [["Ca", "1a", 0, 0, 0], ["Ga", "1d", "1/3", "2/3", 0.5], ["Si", "1f", "2/3", "1/3", 0.5]], "relaxed_in": "r²SCAN", "starting_structure": "a calculated one from the Materials Project"}, "values": {"plasma_frequency_eV": 4.51, "rms_fermi_velocity_1e5_m_per_s": 7.58, "resistivity_times_mean_free_path_1e-16_ohm_m2": 18.6, "lowest_plasma_frequency_eV": 3.55, "highest_plasma_frequency_eV": 4.93, "resistivity_times_mean_free_path_along_best_axis_1e-16_ohm_m2": 15.8, "resistivity_times_mean_free_path_along_worst_axis_1e-16_ohm_m2": 29.1}, "ground_state": {"method": "r²SCAN", "program": "dft", "energy_above_hull_meV_per_atom": 3, "magnetic_order": "none"}, "notes_on_the_results": {"notes": ["The plasma frequency is 4.93 eV in the ab plane and 3.55 along c, with a root mean square of 4.51. On their own k-mesh, these sums have 0.29 states per eV and atom at the Fermi level.", "The resistivity times λ is 15.8 × 10⁻¹⁶ Ω m² in the ab plane and 29.1 along c, with a harmonic mean of 18.6."]}, "run_times": {"this_property": ["r²SCAN single point with band energies, 3 runs (3 atoms, 900 k-points): from 8 s (bands at 96 k-points) to 13 s (bands at 320 k-points) on 4 vCPUs (AMD EPYC), summing to 31 s.", "BoltzTraP2, band interpolation and Boltzmann transport, 2 runs (3 atoms, 2 bands): 6 s (96 irreducible k-points) and 6 s (240 irreducible k-points) on 4 vCPUs (Intel Xeon).", "Together these used 2.9 vCPU-minutes."]}}